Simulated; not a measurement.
{"series": "Capture at the levels of Cr_Cd in zinc-blende CdTe", "what_changes": "the charge", "about": "These values are gathered from the members' own records, and the series may have further members that aren't given here. A pair of members is compared in the methods that have both. The methods disagree on it if two put it in opposite orders, each by more than any stated margin, and it's otherwise too close to tell if one is within that margin. Signs are counted likewise. A percentage is null where the mean size is within the margin. Agreement between methods doesn't show that they're right.", "quantities": [{"quantity": "the level above the valence band, in eV", "methods_and_checks": ["DFT, in supercells of 120 to 224 sites, with the screened hybrid HSE06, r²SCAN with 1/ε∞ of exact exchange (DD-r²SCAN), the middle-range hybrid HISS and plain r²SCAN. Each has its own band edges and its own curves, along the line between the two charges' minima. A small v is a vacancy. HSE06's levels passed their lab check, missing 55 measured ones, mostly in Si, Ge and GaN, by 0.13 eV on average (10% of the gap), while HISS's and r²SCAN's failed it. HSE06's differences within a host missed by 0.14 eV, nearly their own mean size, its only three in oxides were about 0.4 eV too shallow, and no gate oxide or silicon nitride was checked."], "members": [{"member": "(+1/0)", "HSE06": 0.04, "DD-r²SCAN": 0.23, "r²SCAN": 0.21}, {"member": "(0/-1)", "note": "Its own record has further notes.", "HSE06": 1.35, "DD-r²SCAN": 1.45, "HISS": 1.56, "r²SCAN": 1.07}], "agreement": {"margin": 0.03, "all methods": {"on_each_member's_sign": {"agree": 2, "disagree": 0}, "on_each_pair's_order": {"disagree": 0}}, "DD-r²SCAN against HSE06": {"on_each_member's_sign": {"agree": 2, "disagree": 0}, "on_each_pair's_order": {"disagree": 0}, "mean_difference": 0.145, "mean_absolute_difference_as_percent_of_the_mean_size": 20.9, "mean_absolute_difference_in_changes_between_members_as_percent_of_their_mean_size": 6.9}, "r²SCAN against HSE06": {"on_each_member's_sign": {"agree": 2, "disagree": 0}, "on_each_pair's_order": {"disagree": 0}, "mean_difference": -0.055, "mean_absolute_difference_as_percent_of_the_mean_size": 32.4, "mean_absolute_difference_in_changes_between_members_as_percent_of_their_mean_size": 34.4}}}, {"quantity": "the mean of the two charges' relaxation energies, in eV", "methods_and_checks": ["DFT, in supercells of 120 to 224 sites, with the screened hybrid HSE06, r²SCAN with 1/ε∞ of exact exchange (DD-r²SCAN), the middle-range hybrid HISS and plain r²SCAN. Each has its own band edges and its own curves, along the line between the two charges' minima. A small v is a vacancy. These missed their lab check: 20 in HSE06, mostly in GaN, were too large by 0.17 eV on average (53% of their mean), as an offset and not a factor, though changes within a host were good to 28%."], "members": [{"member": "(+1/0)", "note": "HSE06's and DD-r²SCAN's rest on an extended curve.", "HSE06": 0.21, "DD-r²SCAN": 0.21, "r²SCAN": 0.16}, {"member": "(0/-1)", "note": "Its own record has further notes.", "HSE06": 0.17, "DD-r²SCAN": 0.17, "HISS": 0.17, "r²SCAN": 0.15}], "agreement": {"margin": 0.03, "all methods": {"on_each_member's_sign": {"agree": 2, "disagree": 0}, "on_each_pair's_order": {"agree": 0, "disagree": 0}}, "DD-r²SCAN against HSE06": {"on_each_member's_sign": {"agree": 2, "disagree": 0}, "on_each_pair's_order": {"disagree": 0}, "mean_difference": 0.0, "mean_absolute_difference_as_percent_of_the_mean_size": 0.0, "mean_absolute_difference_in_changes_between_members_as_percent_of_their_mean_size": 0.0}, "r²SCAN against HSE06": {"on_each_member's_sign": {"agree": 2, "disagree": 0}, "on_each_pair's_order": {"agree": 0, "disagree": 0}, "mean_difference": -0.035, "mean_absolute_difference_as_percent_of_the_mean_size": 18.4, "mean_absolute_difference_in_changes_between_members_as_percent_of_their_mean_size": 75.0}}}, {"quantity": "the classical barrier to capturing an electron, in eV, where the level is in the gap and the curves give one under 2.5", "methods_and_checks": ["DFT, in supercells of 120 to 224 sites, with the screened hybrid HSE06, r²SCAN with 1/ε∞ of exact exchange (DD-r²SCAN), the middle-range hybrid HISS and plain r²SCAN. Each has its own band edges and its own curves, along the line between the two charges' minima. A small v is a vacancy. These missed their lab check: half of 16 in HSE06 were 0.12 to 2.3 eV where the measured activation energy is under 0.09, so a high one doesn't show that the real capture is slow."], "members": [{"member": "(+1/0)", "note": "HSE06's, DD-r²SCAN's and r²SCAN's rest on an extended curve."}, {"member": "(0/-1)", "note": "Its own record has further notes.", "HSE06": 0.0, "DD-r²SCAN": 0.04, "HISS": 0.02, "r²SCAN": 0.0}]}, {"quantity": "the classical barrier to capturing a hole, in eV, where the level is in the gap and the curves give one under 2.5", "methods_and_checks": ["DFT, in supercells of 120 to 224 sites, with the screened hybrid HSE06, r²SCAN with 1/ε∞ of exact exchange (DD-r²SCAN), the middle-range hybrid HISS and plain r²SCAN. Each has its own band edges and its own curves, along the line between the two charges' minima. A small v is a vacancy. These missed their lab check: half of 16 in HSE06 were 0.12 to 2.3 eV where the measured activation energy is under 0.09, so a high one doesn't show that the real capture is slow."], "members": [{"member": "(+1/0)", "note": "HSE06's, DD-r²SCAN's and r²SCAN's rest on an extended curve.", "HSE06": 0.03, "DD-r²SCAN": 0.0, "r²SCAN": 0.01}, {"member": "(0/-1)", "note": "Its own record has further notes. HSE06's and r²SCAN's rest on an extended curve."}]}]}